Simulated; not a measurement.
{"formula": "TiCo", "space_group": "Pm-3m", "property": "surface energy and work function", "of": {"face": "(1 0 0)", "terminations": ["Ti, with Co at 1.49 Å beneath it as cut", "Co, with Ti at 1.49 Å beneath it as cut"]}, "method": {"name": "r²SCAN on a slab", "program": "dft", "known_error": "In our r²SCAN tests on four faces of Fe and Ni, work functions were 0.25 to 1.0 eV too low, and Fe's mean surface energy matched measurement; other magnets' are untested."}, "notes": ["The slab was started in the crystal's magnetic order, and no other was tried at the face.", "The surface stress is rough: in our test on one face of a metal, it went from 0.8 to 1.9 N/m with the mesh and the thickness.", "The moments are sizes, for each element's outermost atoms, however deep those lie. Each is within a sphere whose radius is about 0.4 of its atom's shortest bond, so a change in that bond at the face changes the value by that alone.", "The cut breaks 44.8 Ti–Co (2.59 Å), 11.2 Co–Co (2.99 Å) and 11.2 Ti–Ti (2.99 Å) bonds per nm², for the two new faces together.", "The slab's two sides differ, so its energy and stress are their means, and any pair of numbers is in the order of the terminations.", "The slab is bare and stoichiometric. A learned potential (PET-OMat) chose its cut and starting positions, from which r²SCAN relaxed it, with its middle held. A reconstruction may have been missed, and no other thickness was tried.", "The remaining notes are on the crystal's structure and ground state.", "r²SCAN can give a metal moments that are too large, or that the real one lacks, and can choose the wrong order."], "caution": "Some of these results are doubtful; see the notes after them.", "values": {"mean_surface_energy_J_per_m2": 2.71, "work_function_eV": [3.89, 4.28], "mean_tensile_surface_stress_averaged_over_directions_N_per_m": 2.1, "outer_atoms_move_out_from_slab_middle_A": [{"Ti": -0.07}, {"Co": -0.21}], "moment_within_spheres_of_topmost_atoms_μB": [{"Co": 1.35}, {"Co": 1.35}], "their_moment_within_spheres_in_the_crystal_μB": [{"Co": 1.4}, {"Co": 1.4}]}, "structure": {"cell": {"a": 2.988}, "sites": [["Ti", "1a", 0, 0, 0], ["Co", "1b", 0.5, 0.5, 0.5]], "relaxed_in": "r²SCAN", "starting_structure": "a calculated one from the Materials Project", "slab": {"atoms": 10, "thickness_A": 14.9, "surface_cell": {"a": 2.99, "b": 2.99, "gamma": 90.0}}}, "ground_state": {"method": "r²SCAN", "program": "dft", "energy_above_hull_meV_per_atom": 0, "magnetic_order": "ferromagnetic"}, "notes_on_the_results": {"notes": ["The final run leaves forces of up to 0.42 eV/Å, so the slab isn't fully relaxed.", "The final run lies 0.06 J/m² below the end of the relaxation, so it may be in another state of its spins or orbitals, in which the atoms weren't relaxed.", "Another cut of this face gives 2.85 J/m²."]}, "run_times": {"this_property": ["The learned potential PET-OMat, first guess at the structure, which DFT may not use (2 atoms): 4 s on 4 vCPUs (AMD EPYC).", "The learned potential PET-OMat, screening and relaxations of candidate slabs, 3 runs (at most 96 atoms): from 17 s (1 face) to 32 s (7 faces) on 16 vCPUs (AMD EPYC), summing to 67 s.", "r²SCAN relaxation in a fixed cell, 6 runs (spin-polarised, cell with vacuum): from 50 s (10 atoms, 169 k-points, 4 steps) to 10 min (28 atoms, 45 k-points, 5 steps) on 16 vCPUs, summing to 26 min.", "r²SCAN single point, 6 runs (spin-polarised, cell with vacuum): from 37 s (14 atoms, 169 k-points) to 6.7 min (28 atoms, 104 k-points) on 16 vCPUs, summing to 17 min.", "r²SCAN single point, 5 runs (spin-polarised): from 16 s (2 atoms, 7,942 k-points) to 2.5 min (4 atoms, 3,952 k-points) on 4 vCPUs (AMD EPYC), summing to 5.0 min.", "Together these used 12 vCPU-hours.", "These runs were for 6 cuts of its faces together."]}}